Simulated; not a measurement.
{"formula": "W4Mn", "space_group": "I4/m", "property": "electric field gradients and quadrupole couplings", "method": {"name": "r²SCAN", "program": "dft", "known_error": "In our tests on 74 crystals, none a known magnet or with a U, 83 quadrupole couplings lay typically 10% from the measured ones, but small ones can be far off, and in four salts with nearly degenerate d orbitals Fe's Mössbauer splittings were mostly 1.6 to 3 times too large."}, "notes": ["The gradients are for atoms at rest. Vzz is the tensor's principal value of largest size. A coupling is the size of eQVzz/h, for the isotope's tabulated quadrupole moment Q (Stone, IAEA, INDC(NDS)-0833, 2021).", "Spin–orbit coupling is left out, which can move the gradients at and beside W. In our tests it moved some heavy elements' by next to nothing, and Bi's in Bi₂Se₃ by over half.", "We haven't compared a gradient at W with measurement, so the known error doesn't cover it.", "The gradients are those of the magnetic state, whose order, uneven filling of the orbitals or slight distortion can give a site a gradient or an asymmetry that the structure's symmetry forbids. Where it makes a site's atoms differ, the largest is given. An NQR line leaves out the hyperfine field of that order, which would split it.", "The remaining notes are on the crystal's structure and ground state.", "r²SCAN can give a metal moments that are too large, or that the real one lacks, and can choose the wrong order."], "caution": "Some of these results are doubtful; see the notes after them.", "structure": {"cell": {"a": 6.965, "c": 3.164}, "sites": [["W", "8h", 0.1994, 0.3963, 0], ["Mn", "2a", 0, 0, 0]], "relaxed_in": "r²SCAN", "starting_structure": "a calculated one from the Alexandria database"}, "values": {"sites": {"W": {"Vzz_1e21_V_per_m2": 6.51, "asymmetry": 0.59}, "Mn": {"Vzz_1e21_V_per_m2": -0.41, "asymmetry": 0.0, "Vzz_axis": "along c", "isotope": "55Mn", "quadrupole_coupling_size_MHz": 3.26, "highest_NQR_line_MHz": 0.979}}}, "ground_state": {"method": "r²SCAN", "program": "dft", "energy_above_hull_meV_per_atom": 136, "magnetic_order": "antiferromagnetic"}, "notes_on_the_results": {"notes": ["At Mn, a coarser mesh of k-points changes the gradient by 10%.", "By Löwdin's projections, Mn's d orbitals hold 5.66 electrons, and dxy + dx²−y² − (dxz + dyz)/2 − dz² is −0.02, with z along the axis of Vzz. These counts move charge from anions to cations, so they compare only between sites with like neighbours, and to about 0.03 electron. A positive imbalance makes Vzz more positive, but uneven p orbitals, which aren't counted, often outweigh it.", "At W, a coarser mesh of k-points may change the gradient by up to a quarter, or by 0.04 × 10²¹ V/m² where it is small."]}, "run_times": {"this_property": ["r²SCAN single point with electric field gradients, 2 runs (10 atoms, spin-polarised): 66 s (1,200 k-points) and 97 s (2,548 k-points) on 16 vCPUs (Intel Xeon).", "r²SCAN single point (10 atoms, 550 k-points, spin-polarised): 22 s on 16 vCPUs (Intel Xeon).", "Together these used 49 vCPU-minutes."]}}